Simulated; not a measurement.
{"formula": "SrCaF4", "space_group": "P4/mmm", "property": "orbital make-up of the electronic states", "method": {"name": "r²SCAN, with Löwdin's projections of the states", "program": "our DFT code", "known_error": "In our tests on 61 crystals, our DFT code and VASP agreed within 0.05 eV on a centre and 1 point on a share nine times in ten, but another choice of orbitals often changes a share by 10 to 60% of itself, and typically moves a centre by 0.1 eV, or by 0.3 for an early metal's d and 0.7 for a metal's p."}, "notes": ["Our DFT code projects the states on free atoms' orbitals, made orthogonal by Löwdin's method, and our own script averages over energy, so counts and shares are approximate.", "A shell's centre is the mean energy of the middle 80% of its filled states, over all its element's atoms, and its marks are the means around their 10% and 90% points. Its count includes its share of the bonds, so a formally empty shell has one too.", "What a shell has below the lowest energy that is counted, as in the 2s bands of N, O and F, is left out, so its count can be short.", "Energies are from the valence-band top, and states are counted down to −12 eV. A shell may have gaps between its marks, so its centre is a mean and needn't be a level. Weight in a distant band can pull a mark far out, and the centre too.", "The shares of the highest filled and the lowest empty state are means over any states that are degenerate with them. Those within 0.3 eV can differ, since a flatter band nearby can outweigh that state.", "The empty d shells of Sr and Ca are projected on for the shares, and not for the counts.", "The d shells of Sr and Ca are wide enough to take in part of the neighbours' states, so their weight in the filled states can be too high.", "The remaining notes are on the crystal's structure and ground state.", "The gap of a halide in r²SCAN is typically 25 to 35% too narrow, by our tests."], "caution": "Some of these results are doubtful; see the notes after them.", "structure": {"cell": {"a": 3.964, "c": 5.647}, "sites": [["Sr", "1a", 0, 0, 0], ["Ca", "1d", 0.5, 0.5, 0.5], ["F", "4i", 0, 0.5, 0.2626]], "relaxed_in": "r²SCAN", "starting_structure": "a calculated one from the Open Quantum Materials Database"}, "values": {"filled_shells": {"F 2p": {"electrons_per_atom": 5.8, "centre_eV": -0.99, "lower_mark_eV": -1.8, "upper_mark_eV": -0.2}}, "shares_within_0.3_eV_of_the_valence_band_top_percent": {"F 2p": 98, "Sr 4d": 1, "the rest": 1}, "shares_within_0.3_eV_of_the_conduction_band_bottom_percent": {"Sr 4d": 7, "Ca 3d": 5, "F 2p": 3, "the rest": 85}, "shares_of_the_highest_filled_state_percent": {"F 2p": 100}, "shares_of_the_lowest_empty_state_percent": {"Sr 4d": 5, "Ca 3d": 4, "F 2p": 2, "the rest": 89}}, "ground_state": {"method": "r²SCAN", "program": "our DFT code", "energy_above_hull_meV_per_atom": 16, "magnetic_order": "none"}, "notes_on_the_results": {"notes": ["The rest of the states lies in shells that aren't named, such as most elements' outer s, or in no orbital, as between the atoms. At the conduction-band bottom it is so large that the named shells are a poor description. Most metals' empty p shells aren't projected on, so their neighbours' counts and shares take in part of that weight."]}, "run_times": {"this_property": ["Our DFT code, r²SCAN single point with density of states, 2 runs (6 atoms, 245 k-points, 1,960-point k-mesh for the density of states): 12 to 13 s each on 4 vCPUs (AMD EPYC).", "Of these, the runs added for the analysis of the shells (methods run: r²SCAN) used 52 vCPU-seconds.", "Of these, the runs added for the analysis of the band edges (methods run: r²SCAN) used 48 vCPU-seconds.", "A calculation may also rest on runs that weren't added for it."]}}